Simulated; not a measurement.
{"formula": "GaGeO3", "space_group": "P-31m", "property": "Seebeck coefficient against doping and temperature", "of": {"carriers": "electrons"}, "method": {"name": "Boltzmann equation at a constant relaxation time, on HSE06's bands with spin–orbit coupling, as our own script fitted them to its levels and r²SCAN's", "program": "The DFT code and BoltzTraP2 26.3.1"}, "notes": ["BoltzTraP2 interpolated the bands from 216 k-points that symmetry leaves distinct, and misses further points near the edges by about 1 meV.", "Each mass is that of one parabolic band with as many electrons and the same conductivity or Seebeck coefficient.", "The values without an axis are for grains of all orientations side by side.", "While one sign of carrier conducts, the coefficient depends on how the relaxation time changes with energy, and not on its length. The second set of values has scattering in proportion to the density of states, which in doped crystals missed measurements by more, nearly always falling short, and sometimes had the wrong sign.", "The highest power factor is sought among the dopings of 10¹⁷ to 10²¹ per cm³ that give the coefficient the carriers' own sign, and leave the Fermi level within 0.5 eV of the gap.", "Doping only moves the Fermi level in the static crystal's bands, which is crude at 10²¹ per cm³. Phonon drag and polarons are left out, and whether the crystal can be so doped or so heated isn't calculated.", "The remaining notes are on the crystal's structure and ground state.", "The gap in r²SCAN is typically 20 to 30% too narrow, by our tests."], "caution": "Some of these results are doubtful; see the notes after them.", "values": {"net_doping_per_cm3": [1e+18, 1e+19, 1e+20, 1e+21], "seebeck_coefficient_microvolt_per_K": {"300 K": [-339, -157, -43, null], "600 K": [-430, -237, -84, null], "900 K": [-484, -289, -118, null]}, "seebeck_coefficient_with_scattering_by_density_of_states_microvolt_per_K": {"300 K": [-290, -118, -24, null], "600 K": [-380, -191, -51, null], "900 K": [-432, -238, -76, null]}, "seebeck_coefficient_by_axis_microvolt_per_K": {"a": {"300 K": [-340, -158, -44, null], "600 K": [-431, -238, -84, null], "900 K": [-485, -290, -119, null]}, "c": {"300 K": [-338, -156, -43, null], "600 K": [-428, -236, -83, null], "900 K": [-482, -287, -117, null]}}, "conductivity_over_relaxation_time_1e18_per_ohm_m_s": {"300 K": [0.092, 0.91, 8.3, null], "600 K": [0.089, 0.88, 8.2, null], "900 K": [0.086, 0.85, 8.0, null]}, "conductivity_over_relaxation_time_by_axis_1e18_per_ohm_m_s": {"a": {"300 K": [0.082, 0.81, 7.5, null], "600 K": [0.079, 0.79, 7.3, null], "900 K": [0.077, 0.76, 7.2, null]}, "c": {"300 K": [0.11, 1.1, 10, null], "600 K": [0.11, 1.1, 9.8, null], "900 K": [0.1, 1.0, 9.6, null]}}, "fermi_level_above_the_conduction_band_bottom_eV": {"300 K": [-0.04, 0.04, 0.24, null], "600 K": [-0.13, 0.0, 0.23, null], "900 K": [-0.24, -0.05, 0.22, null]}, "conductivity_mass_in_electron_masses": {"300 K": [0.3, 0.31, 0.34, null], "600 K": [0.32, 0.32, 0.35, null], "900 K": [0.33, 0.33, 0.35, null]}, "seebeck_mass_in_electron_masses": {"300 K": [0.3, 0.3, 0.31, null], "600 K": [0.3, 0.31, 0.32, null], "900 K": [0.31, 0.31, 0.32, null]}, "highest_power_factor_over_relaxation_time_1e10_W_per_m_K2_s": {"300 K": 2.3, "600 K": 6.3, "900 K": 11}, "doping_at_that_power_factor_per_cm3": {"300 K": 1e+19, "600 K": 4e+19, "900 K": 7e+19}, "seebeck_coefficient_at_that_power_factor_microvolt_per_K": {"300 K": -131, "600 K": -136, "900 K": -137}, "gap_of_these_bands_eV": 3.93}, "structure": {"cell": {"a": 4.956, "c": 5.845}, "sites": [["Ga", "2c", "1/3", "2/3", 0], ["Ge", "2e", 0, 0, 0.2933], ["O", "6k", 0.3378, 0, 0.1868]], "relaxed_in": "r²SCAN", "starting_structure": "a calculated one from the Alexandria database"}, "ground_state": {"method": "r²SCAN", "program": "dft", "energy_above_hull_meV_per_atom": 44, "magnetic_order": "none"}, "notes_on_the_results": {"notes": ["The bands are r²SCAN's, corrected by a fit to HSE06's own levels at 40 k-points. Near the edges the fit misses a point that is left out of it by about 1 meV, on average.", "The bands have a gap of 3.93 eV, against a gap of 3.00 eV in r²SCAN with spin–orbit coupling.", "Within 0.3 eV of their bottom, the conduction bands have minima at A (one valley). Valleys with a barrier of under 15 meV between them count as one.", "A null Seebeck coefficient at one doping is where the Fermi level would lie over 0.5 eV beyond the gap, which wasn't calculated."], "on_the_method": {"known_error": "In our only tests with gaps over 1 eV in r²SCAN, on three oxides and TiCoSb, whose gaps reach 2.2 eV, it fell short of all 14 measured coefficients, typically by a third."}}, "run_times": {"this_property": ["r²SCAN+SOC single point with band energies, 3 runs (10 atoms, 81 k-points): from 10 s (bands at 41 k-points) to 18 s (bands at 158 k-points) on 16 vCPUs (AMD EPYC), summing to 41 s.", "r²SCAN+SOC single point with band energies, 2 runs (10 atoms, 81 k-points): 11 s (bands at 5 k-points) and 12 s (bands at 9 k-points) on 4 vCPUs (AMD EPYC).", "Gaussian-process model of a hybrid's correction to the bands, 3 runs: 1 to 2 s each on 4 vCPUs (Intel Xeon), summing to 5 s.", "HSE06+SOC single point with band energies, 2 runs (10 atoms, 48 k-points, light settings): 66 s (bands at 13 k-points) and 68 s (bands at 18 k-points) on 16 vCPUs (AMD EPYC).", "BoltzTraP2, band interpolation and Boltzmann transport (10 atoms, 4 bands, 216 irreducible k-points): 6 s on 4 vCPUs (Intel Xeon).", "BoltzTraP2, band interpolation and search for valleys (10 atoms, 4 bands, 216 irreducible k-points): 3 s on 4 vCPUs (Intel Xeon).", "Together these used 49 vCPU-minutes."]}}